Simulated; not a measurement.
{"formula": "SrPdGe", "space_group": "P2_13", "property": "relaxed structure and formation energy", "method": {"name": "r²SCAN", "program": "dft", "known_error": "On alloys and other crystals with few anions or none in our tests, it missed measured formation enthalpies by 0.05 eV per atom and volumes by 1.5% on average. Its competing phases and elements may have used any of our builds. Put on one zero, their energies agreed within 0.13 meV per atom in nine of ten, but about one magnetic run in fifty ended in another state."}, "notes": ["A learned potential took the relaxation's first steps, and DFT finished it. No distortion of lower symmetry was looked for, except any that an order of spins or orbitals brings, so the crystal may be unstable against one.", "The hull is built from a list of measured and predicted phases of these elements, in the same method. Most of those were relaxed by a learned potential and then loosely by DFT, which in a few left the potential's cell as it was.", "In our tests the cohesive energies of 22 transition metals missed by 0.4 eV per atom on average, and a compound carries its elements' errors in proportion.", "The states at the Fermi level are averaged over about 0.1 eV.", "The formation energy is relative to fcc Sr (ferromagnetic in r²SCAN, unlike the real metal; the moments lower that metal by about 8 meV per Sr atom), fcc Pd (ferromagnetic in r²SCAN, unlike the real metal; the moments lower that metal by about 10 meV per Pd atom) and diamond Ge."], "structure": {"cell": {"a": 6.635}, "sites": [["Sr", "4a", 0.1199, 0.1199, 0.1199], ["Pd", "4a", 0.8369, 0.8369, 0.8369], ["Ge", "4a", 0.4186, 0.4186, 0.4186]], "relaxed_in": "r²SCAN", "before_relaxation": {"source": "a calculated one, made by putting other elements into a structure from the Materials Project or the Crystallography Open Database and relaxing it with the learned potential PET-OMat", "space_group": "P2_13", "cell": {"a": 6.71}, "sites": [["Sr", "4a", 0.1195, 0.1195, 0.1195], ["Pd", "4a", 0.8398, 0.8398, 0.8398], ["Ge", "4a", 0.4178, 0.4178, 0.4178]]}}, "values": {"formation_energy_eV_per_atom": -0.793, "energy_above_hull_meV_per_atom": 0, "cohesive_energy_eV_per_atom": 4.05, "band_gap_eV": 0.0, "states_at_fermi_level_per_eV_per_atom": 0.21, "unenhanced_sommerfeld_coefficient_mJ_per_K2_per_mol_of_atoms": 0.5, "density_g_per_cm3": 6.06, "volume_Å3_per_atom": 24.34, "magnetic_order": "none", "dimensions_of_bonding": 3, "is_polar": false, "nearest_neighbours_Å": {"Pd–Ge": 2.41, "Sr–Pd": 3.25}, "neighbours": {"Sr": "4 Pd (1 at 3.25 and 3 at 3.37 Å), 7 Ge (3 at 3.35, 1 at 3.43 and 3 at 3.82 Å) and 6 Sr at 4.06 Å [3 more Pd at 3.89 Å]", "Pd": "3 Ge at 2.41 Å and 4 Sr (1 at 3.25 and 3 at 3.37 Å)", "Ge": "3 Pd at 2.41 Å and 4 Sr (3 at 3.35 and 1 at 3.43 Å) [3 more Sr at 3.82 Å]"}, "lowest_mixture_of_other_formulas": [{"formula": "Sr5Pd6Ge6", "space_group": "Im-3m", "share_of_atoms": 0.708, "formation_energy_eV_per_atom": -0.785, "structure_is_by_analogy": true}, {"formula": "Sr2Pd2Ge", "space_group": "Fdd2", "share_of_atoms": 0.208, "formation_energy_eV_per_atom": -0.758, "structure_is_by_analogy": true}, {"formula": "SrGe", "space_group": "Cmcm", "share_of_atoms": 0.083, "formation_energy_eV_per_atom": -0.721, "structure_is_from": "the Materials Project"}], "energy_above_that_mixture_meV_per_atom": -19}, "notes_on_the_results": {"notes": ["Another structure of this formula, one from Alexandria in space group P2_1/c, lies 4 meV per atom below the crystal, which counts as a tie, and its volume is about 4% smaller.", "The relaxed crystal is itself among the listed phases, one built by analogy with a form of SrPtGe.", "No lower state came from starting with parallel spins.", "Its electrons could fill whole bands, but these overlap the next by at least 0.99 eV."]}, "run_times": {"relaxation_and_ground_state": ["The learned potential PET-MAD, first guess at the structure, which DFT may not use (12 atoms): 17 s on 4 vCPUs (AMD EPYC).", "r²SCAN single point, 5 runs (12 atoms): from 8 s (108 k-points, light settings) to 21 s (432 k-points) on 4 vCPUs (AMD EPYC), summing to 73 s.", "r²SCAN relaxation (12 atoms, 128 k-points, 4 steps): 12 s on 16 vCPUs (AMD EPYC).", "r²SCAN single point with band energies (12 atoms, 250 k-points, bands at 58 k-points): 14 s on 16 vCPUs (AMD EPYC).", "Together these used 13 vCPU-minutes."]}}